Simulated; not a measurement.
{"formula": "SrYMg2", "space_group": "P4/mmm", "property": "magnetic moments under pressure", "method": {"name": "r²SCAN, from cells of slightly less and more volume with the shape and atoms relaxed, at 0 K", "program": "dft", "known_error": "In our tests of r²SCAN on three strongly magnetic metals, the net moment's fall with pressure was within 12% of the measured one in two of them, but three times too small in YFe₂, and in 29 crystals whose d ln m/d ln V was 1 or more, another meta-GGA found no magnetic order in half, and typically differed by a factor of two in the rest."}, "caution": "The crystal's structure or ground state is in some doubt; see the notes after the results.", "values": {"log_moment_slope_with_log_volume": -0.12, "hydrostatic_bulk_modulus_GPa": 30.1}, "structure": {"cell": {"a": 3.982, "c": 8.055}, "sites": [["Sr", "1a", 0, 0, 0], ["Y", "1b", 0, 0, 0.5], ["Mg", "2h", 0.5, 0.5, 0.2844]], "relaxed_in": "r²SCAN", "starting_structure": "a calculated one from the Alexandria database"}, "ground_state": {"method": "r²SCAN", "program": "dft", "energy_above_hull_meV_per_atom": 35, "magnetic_order": "ferromagnetic", "kind_of_order_is_decided_in_this_method": false}, "notes_on_the_results": {"notes": ["With 2% less and more volume (steps of 0.02 in ln V), and the shape and atoms relaxed, in the same magnetic order, the pressure changes by +0.62 and −0.58 GPa, which is a bulk modulus of 30.1 GPa. Each 1% of volume changes a by 0.33% and c by 0.33%.", "The integral of the spin density's size, which is 0.11 μB per atom, changes by +0.23% when squeezed and by −0.25% when stretched, so d ln m/d ln V is −0.12. The net moment changes by +0.003 and −0.002 μB per formula unit.", "The remaining notes are on the crystal's structure and ground state.", "The magnetic order is undecided, since a rougher run with opposed spins, which are slight within the atomic spheres, ended near or below parallel spins and wasn't followed up. DFT often gives a metal weak moments that the real one lacks, so this one's may not be real."]}, "run_times": {"this_property": ["r²SCAN relaxation in a fixed cell, 7 runs (4 atoms, 1,690 k-points, spin-polarised): from 14 s (2 steps) to 25 s (1 step) on 16 vCPUs, summing to 2.1 min."]}}